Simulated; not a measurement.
{"formula": "MnAs", "space_group": "P6_3/mmc", "property": "relaxed structure and ground state", "method": {"name": "LDA", "program": "dft", "in_general": "The crystal is relaxed with density functional theory in a plane-wave PAW code, using LDA, the local density approximation, with spin. DFT starts from a learned potential's guess (PET-MAD or PET-OMat) where that lies near the starting structure, and from the starting structure too where the guess goes far. A few collinear magnetic orders are tried wherever a moment survives, and the relaxation keeps the starting symmetry unless such an order lowers it. All this is at 0 K, for perfectly ordered crystals, without zero-point energy, spin–orbit coupling, a Hubbard U or long-range dispersion forces.", "caveats": ["Its PAW files were made for PBE, and in tests two programs' LDA formation energies typically differed by 0.01 eV per atom, and by 0.02 in oxides.", "It is sometimes given in P6₃mc, a subgroup of this structure's P6₃/mmc."]}, "structure": {"cell": {"a": 3.372, "c": 5.543}, "sites": [["Mn", "2a", 0, 0, 0], ["As", "2c", "1/3", "2/3", 0.25]], "relaxed_in": "LDA", "starting_structure": "a measured one from the Crystallography Open Database", "before_relaxation": {"space_group": "P6_3/mmc", "cell": {"a": 3.71, "c": 5.691}, "sites": [["Mn", "2a", 0, 0, 0], ["As", "2c", "1/3", "2/3", 0.25]]}}, "values": {"volume_Å3_per_atom": 13.65, "density_g_per_cm3": 7.9, "formation_energy_eV_per_atom": -0.153, "band_gap_eV": 0.0, "magnetic_order": "antiferromagnetic", "net_spin_moment_μB_per_formula_unit": 0.0, "largest_atomic_spin_moment_μB": 1.73}, "measured": ["Measured at an unlisted temperature: a = 3.710 Å and c = 5.691 Å (Wyckoff, Crystal Structures, volume 1, 1963; COD 9008898). That cell is probably in the old kX units, and so may be 0.2% too short. The relaxed volume is 19.5% smaller."], "notes_on_the_results": {"notes": ["Relaxed MnAs: space group P6_3/mmc, 4 atoms in the primitive cell, 13.65 Å³ per atom, 7.90 g/cm³", "Neighbours: Mn has 6 As at 2.39 Å and 2 Mn at 2.77 Å [MnAs₆ octahedron]. As has 6 Mn at 2.39 Å.", "Formation energy: −0.153 eV per atom, from α-Mn (space group I-43m) and grey As (space group R-3m).", "Magnetism: antiferromagnetic, with no net moment. Spins are opposed in all of the Mn–Mn pairs at 2.77 Å and in none at 3.37 Å. The spins form alternating (001) layers, 2.8 Å apart. The moments within atomic spheres, whose radii are about 0.4 of each atom's shortest bond and so grow with it, are Mn ±1.73 μB.", "This is the lowest state found from 27 collinear starts. On one structure close to the final one, rougher runs with fewer k-points give the states these energies in meV per Mn, by the share of Mn–Mn pairs that are opposed: this order (all at 2.77 Å and none at 3.37 Å), −54; half at 2.77 Å and none at 3.37 Å, −32; parallel, 0; none at 2.77 Å and 2/3 at 3.37 Å, +57. With each relaxed and with the full k-points, this state lies 20 meV per Mn below parallel spins. The list leaves out further states, from +63 up.", "Band gap (LDA): none, so it is a metal. The density of states at the Fermi level, averaged over about 0.1 eV, is 0.71 per eV per atom."]}, "run_times": {"this_calculation": ["The learned potential PET-OMat, first guess at the structure, which DFT may not use (4 atoms): 8 s on 4 vCPUs (Intel Xeon).", "LDA single point, 32 runs: from 4 s (4 atoms, 700 k-points, light settings) to 46 s (8 atoms, 2,527 k-points, spin-polarised) on 4 vCPUs (AMD EPYC), summing to 5.8 min.", "LDA single point, 4 runs (16 atoms, spin-polarised, light settings): from 5 s (252 k-points) to 11 s (288 k-points) on 16 vCPUs (AMD EPYC), summing to 34 s.", "LDA relaxation, 5 runs (spin-polarised): from 9 s (4 atoms, 847 k-points, 6 steps) to 43 s (8 atoms, 484 k-points, 7 steps) on 4 vCPUs (AMD EPYC), summing to 1.9 min.", "LDA relaxation, 3 runs (4 atoms, spin-polarised, 6 steps): from 12 s (4,693 k-points) to 15 s (5,054 k-points) on 16 vCPUs (AMD EPYC), summing to 40 s.", "LDA single point with band energies (4 atoms, 5,054 k-points, bands at 456 k-points, spin-polarised): 11 s on 16 vCPUs (AMD EPYC).", "Together these used 54 vCPU-minutes."]}}